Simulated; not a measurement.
{"formula": "BiGa3(BO3)4", "space_group": "R32", "property": "large polarons", "method": {"name": "r²SCAN, by Fröhlich's model and Feynman's solution of it, from the band masses, the Born charges and the vibrations at Γ", "program": "dft", "known_error": "In our tests on six simple semiconductors and halides, the electrons' coupling lay within 20% of the value that follows from measurements in five (listed by Devreese, arXiv:cond-mat/0004497) and was half of it in CuCl (whose measured phonon we took from memory), and holes, edges of d or f bands and compounds of Pb, Bi or Po weren't tested."}, "notes": ["Spin–orbit coupling is left out. Where an edge is made of the levels of Bi, other than s levels, it can change that carrier's mass severalfold, and the other values change with the mass.", "Masses are in electron masses, at the polar phonons' energy from each band edge, and α is the Fröhlich coupling. The model leaves out short-range forces, which can trap a carrier whatever its α.", "Here k is in the reciprocal vectors of the cell that is given.", "The remaining notes are on the crystal's structure and ground state.", "With spin–orbit coupling a gap in r²SCAN is usually too narrow, so it needn't be nearer the real one than the gap without."], "caution": "Some of these results are doubtful; see the notes after them.", "structure": {"cell": {"a": 9.512, "c": 7.479}, "sites": [["Bi", "3a", 0, 0, 0], ["Ga", "9d", 0.5529, 0, 0], ["B", "3b", 0, 0, 0.5], ["B", "9e", 0.4455, 0, 0.5], ["O", "9e", 0.5905, 0, 0.5], ["O", "9e", 0.8545, 0, 0.5], ["O", "18f", 0.0285, 0.2165, 0.1867]], "relaxed_in": "r²SCAN", "starting_structure": "a calculated one from the Alexandria database"}, "values": {"electron_frohlich_coupling": 3.4, "electron_polaron_binding_meV": 215, "electron_polaron_mass_m_e": 2.6, "hole_frohlich_coupling": 4.79, "hole_polaron_binding_meV": 305, "hole_polaron_mass_m_e": 8.0, "mean_longitudinal_polar_phonon_meV": 61}, "ground_state": {"method": "r²SCAN", "program": "dft", "energy_above_hull_meV_per_atom": 8, "magnetic_order": "none"}, "notes_on_the_results": {"notes": ["ε∞ is 3.71 and ε₀ is 13.5, and 1/ε∞ − 1/ε₀, as a mean over directions, is 0.195. The longitudinal polar modes that screen most lie between 19 and 175 meV. One mean stands for them only roughly.", "Electrons, at the zone-boundary point k = (0.5, 0.5, 0): the conductivity mass is 1.2, and α uses ⟨√m⟩² = 1.1. Summed over the polar modes, α is 3.40, and with a mean phonon of 60 meV the length √(ħ/2mω) is 7.4 Å. The polaron is bound by 215 meV, and its mass is 2.6.", "Holes, at a point near k = (0, 1, 0.19): the conductivity mass is 2.1, and α uses ⟨√m⟩² = 2.2. Summed over the polar modes, α is 4.79, and with a mean phonon of 59 meV the length √(ħ/2mω) is 5.4 Å. The polaron is bound by 305 meV, and its mass is 8.0. By direction and band, the masses run from about 1.5 to 5.3 or more, so one mass stands for them only roughly. So heavy a carrier, with so short a length, may really be a small polaron, which this model doesn't describe.", "Each band within 0.12 eV of an edge is calculated out to 0.4 Å⁻¹ from it, and interpolated smoothly between the calculated directions. The conductivity mass is from the carriers' mean squared speed in those bands, by Boltzmann's weights. Their kT is set to two fifths of the phonons' energy, so that a parabolic band's current would be carried at that energy.", "For the coupling and the range of masses, a band is taken as a parabola in each direction, which understates α and the polaron's mass where it flattens further out. Where it doesn't reach the phonons' energy, the parabola is fitted where it comes nearest to that, and is rough. In the coupling, a split-off band counts by its Boltzmann factor at 300 K, or is left out if it's over 0.04 eV away and flat in some direction. A polaron's mass is the conductivity mass times the factor that Feynman's whole solution gives for the ellipsoid that best fits its band.", "The remaining notes are on the crystal's structure and ground state.", "Without spin–orbit coupling, a wide gap in r²SCAN of an oxide of Bi is typically within about 10% of the measured edge of absorption."]}, "run_times": {"this_property": ["r²SCAN DFPT Γ-point phonons, permittivity and Born charges with their ground state (20 atoms, 54 k-points, further k-points of its own for the field's response): 38 s on 16 vCPUs (AMD EPYC).", "r²SCAN single point with band energies, 2 runs (20 atoms, 54 k-points): 12 s (bands at 71 k-points) and 15 s (bands at 105 k-points) on 16 vCPUs (AMD EPYC).", "r²SCAN single point with band energies (20 atoms, 54 k-points, bands at 1 k-point): 12 s on 4 vCPUs (AMD EPYC).", "Together these used 18 vCPU-minutes."]}}